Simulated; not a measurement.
{"material": "amorphous B₆₂Ge₂₀Ti₁₈ oxide", "family": "silicate glasses and oxynitrides", "design": {"base": "B", "second": "Ge", "second_percent": 20, "third": "Ti", "third_percent": 18, "fourth": null, "fourth_percent": 0, "nitrogen": 0}, "nominal_atomic_percent": {"B": 23.05, "Ge": 7.43, "O": 62.83, "Ti": 6.69}, "method": "One cell of this glass, which learned potentials quenched from the melt and DFT then relaxed. One cell's values scatter about the glass's. Springs kept the hot anions from pairing. So fast a quench leaves more disorder than a real glass has, and the composition may really crystallise or unmix. VASP then calculated the cells in r²SCAN+rVV10 at one k-point, without spin. A cell counts as relaxed if no force is over 0.15 eV/Å. A learned potential proposes how the ions follow a strain or a field, and directions in which it slides are pinned. That can leave one cell's modulus a fifth too high. The moduli are Voigt's averages, an upper bound. Neighbours are counted within 1.32 times the cation's usual distance to its three nearest anions, and their means are over the cations. The mean bond length averages each kind of bond's median. The formation energy is from the elements' crystals and molecules, whose runs had their own cutoff and k-meshes, with no correction. The electrons' responses are plain r²SCAN's. The spectrum is of independent electrons on a finer mesh, with the empty bands raised by HSE06's shift. Tauc's line is fitted where α is 30,000 to 200,000 per cm, and no gap is given where it ends well below the cells' lowest transitions. The index is at 633 nm, from ε∞ in a finite field, with that spectrum's dispersion.", "check_against_measurements": {"summary": "Against measurements on dense films and bulk glasses of oxides and oxynitrides, this method's mean error, and its root-mean-square error in a change, were: density 1% low and 5% (45 cases); Young's modulus 18% low and 21% (29 cases); index 1% high and 3% (34 cases); dielectric constant κ 3% low and 37% (76 cases); Tauc gap 13% low and 23% (31 cases, and 1 with no value). Over amorphous materials of all sorts, they were 1% high and 2% for 50 bond lengths, and 1% high and 13% for 53 coordination numbers. No formation energy or thermal conductivity was compared.", "properties": {"density": {"bar": "met", "least_change_taken_as_resolved": "12%"}, "Young's modulus": {"bar": "missed, with an error in a change of 21% (23% among films), against a bar of 11% and 64% for predicting no change", "least_change_taken_as_resolved": "26%"}, "refractive index": {"bar": "missed, with an error in a change of 4.1% among films, against a bar of 3.5% and 19% for predicting no change", "least_change_taken_as_resolved": "7%"}, "dielectric constant κ": {"bar": "missed, with an error in a change of 37% (45% among films), against a bar of 15% and 90% for predicting no change", "least_change_taken_as_resolved": "57%"}, "Tauc gap": {"bar": "missed, with an error in a change of 23%, against a bar of 9% and 39% for predicting no change", "least_change_taken_as_resolved": "26%"}, "mean bond length": {"bar": "missed, with an error in a change of 2.7% among films, against a bar of 2% and 22% for predicting no change", "least_change_taken_as_resolved": "4%"}, "mean coordination number": {"bar": "missed, with an error in a change of 13% (15% among films), against a bar of 10% and 69% for predicting no change", "least_change_taken_as_resolved": "17%"}}}, "atoms_in_the_cell": {"B": 24, "Ge": 8, "O": 64, "Ti": 6}, "density_g_per_cm3": 2.822, "youngs_modulus_gpa": 43.528, "mean_coordination": 3.526, "mean_bond_length_angstrom": 1.558, "formation_energy_ev_per_atom": -2.433, "static_dielectric_constant": 6.382, "refractive_index": 1.681, "tauc_gap_ev": 4.778, "bulk_modulus_gpa": 24.767, "shear_modulus_gpa": 18.03, "electronic_dielectric_constant": 2.759, "hse06_gap_between_levels_at_gamma_ev": 4.908, "failures": [], "structure_from_the_learned_potential": {"cubic_cell_side_angstrom": 10.786, "positions_angstrom": {"B": [[3.503, 1.07, 2.888], [10.705, 4.508, 8.566], [9.253, 5.969, 6.136], [1.526, 6.284, 0.661], [9.743, 6.434, 9.77], [6.916, 1.603, 9.117], [4.093, 8.125, 8.891], [10.509, 4.656, 1.312], [4.163, 5.694, 3.26], [1.837, 1.397, 1.084], [3.013, 1.478, 9.662], [6.325, 0.154, 1.859], [1.334, 8.788, 1.127], [9.027, 8.367, 3.915], [6.495, 8.658, 8.333], [7.301, 1.425, 3.807], [7.662, 6.175, 0.345], [10.646, 2.32, 0.564], [0.762, 1.494, 5.039], [10.495, 10.76, 7.458], [5.311, 0.764, 10.623], [7.283, 5.057, 7.169], [4.448, 10.204, 4.779], [9.254, 0.967, 5.451]], "Ge": [[1.044, 6.866, 5.391], [9.996, 5.653, 3.619], [10.205, 9.456, 10.115], [0.544, 9.709, 3.802], [9.257, 2.148, 9.004], [6.604, 8.53, 5.657], [5.022, 2.976, 4.111], [1.401, 2.381, 7.53]], "O": [[4.102, 0.124, 3.665], [3.516, 6.636, 3.989], [9.793, 7.376, 3.342], [6.903, 4.141, 6.24], [3.575, 9.883, 5.78], [6.483, 5.058, 8.296], [6.401, 0.497, 9.844], [10.699, 1.464, 7.94], [3.719, 2.412, 3.099], [4.361, 5.666, 1.961], [4.094, 4.718, 6.851], [5.744, 9.78, 4.818], [7.067, 8.408, 9.53], [7.2, 0.459, 2.852], [8.0, 1.146, 4.945], [9.533, 3.801, 8.505], [8.303, 5.954, 7.112], [7.805, 7.218, 1.191], [4.294, 7.148, 9.814], [0.919, 5.664, 4.141], [4.725, 4.741, 4.176], [1.091, 4.03, 8.022], [9.056, 5.224, 5.011], [10.623, 3.683, 0.389], [0.338, 5.872, 1.242], [10.715, 5.772, 9.064], [1.823, 7.608, 0.658], [4.639, 4.064, 10.211], [4.889, 2.312, 5.716], [8.655, 5.731, 10.273], [0.616, 1.768, 1.584], [8.936, 9.903, 0.456], [1.682, 2.162, 5.816], [7.596, 2.658, 10.083], [9.593, 10.778, 6.336], [4.095, 0.775, 10.039], [9.577, 9.631, 3.809], [10.235, 1.86, 5.033], [9.909, 7.732, 10.049], [10.372, 6.734, 6.371], [5.518, 1.047, 1.181], [6.491, 5.467, 0.304], [7.884, 8.061, 4.566], [5.844, 2.46, 8.54], [2.848, 1.823, 8.336], [7.274, 8.862, 7.221], [2.391, 5.391, 0.152], [10.012, 1.521, 10.469], [2.735, 0.704, 1.829], [6.636, 2.62, 3.603], [0.894, 9.738, 0.236], [9.685, 4.47, 2.399], [7.977, 1.295, 8.217], [1.22, 0.462, 4.249], [1.115, 8.627, 5.122], [2.483, 6.993, 6.398], [2.867, 8.608, 8.494], [1.083, 10.345, 7.151], [5.138, 8.684, 8.184], [2.032, 1.787, 10.56], [9.94, 10.026, 8.532], [5.582, 7.1, 5.882], [1.381, 9.014, 2.469], [6.238, 9.629, 1.473]], "Ti": [[2.321, 9.138, 6.825], [5.387, 3.427, 7.048], [7.491, 8.853, 0.435], [6.416, 4.063, 9.83], [4.195, 5.671, 0.13], [4.103, 6.128, 5.714]]}}, "structure_relaxed_by_dft": {"cubic_cell_side_angstrom": 10.818, "positions_angstrom": {"B": [[3.495, 1.048, 2.91], [10.767, 4.519, 8.582], [9.292, 6.004, 6.152], [1.505, 6.306, 0.642], [9.817, 6.461, 9.795], [6.928, 1.62, 9.112], [4.103, 8.12, 8.927], [10.508, 4.679, 1.294], [4.157, 5.711, 3.272], [1.829, 1.356, 1.086], [3.013, 1.447, 9.686], [6.331, 0.166, 1.873], [1.331, 8.816, 1.112], [9.06, 8.426, 3.93], [6.526, 8.66, 8.376], [7.311, 1.445, 3.824], [7.735, 6.187, 0.371], [10.662, 2.306, 0.573], [0.789, 1.483, 5.048], [10.497, 10.78, 7.479], [5.329, 0.774, 10.646], [7.326, 5.099, 7.239], [4.45, 10.236, 4.82], [9.282, 0.974, 5.455]], "Ge": [[1.061, 6.884, 5.373], [9.993, 5.702, 3.615], [10.224, 9.496, 10.135], [0.565, 9.741, 3.796], [9.289, 2.161, 9.021], [6.634, 8.571, 5.685], [5.011, 2.989, 4.107], [1.406, 2.373, 7.555]], "O": [[4.104, 0.114, 3.698], [3.508, 6.651, 4.009], [9.811, 7.428, 3.337], [6.921, 4.174, 6.315], [3.572, 9.901, 5.819], [6.568, 5.118, 8.395], [6.429, 0.526, 9.866], [10.729, 1.466, 7.955], [3.707, 2.401, 3.109], [4.367, 5.678, 1.97], [4.153, 4.77, 6.892], [5.758, 9.834, 4.878], [7.109, 8.443, 9.577], [7.2, 0.47, 2.873], [8.034, 1.19, 4.946], [9.588, 3.815, 8.519], [8.354, 5.991, 7.142], [7.857, 7.255, 1.201], [4.293, 7.159, 9.88], [0.899, 5.679, 4.122], [4.713, 4.75, 4.193], [1.125, 4.03, 8.045], [9.06, 5.274, 5.017], [10.649, 3.671, 0.412], [0.306, 5.899, 1.202], [10.781, 5.784, 9.085], [1.808, 7.628, 0.641], [4.661, 4.081, 10.254], [4.889, 2.328, 5.723], [8.744, 5.759, 10.339], [0.606, 1.734, 1.582], [8.962, 9.913, 0.468], [1.696, 2.162, 5.84], [7.637, 2.69, 10.09], [9.604, 0.001, 6.355], [4.111, 0.762, 10.064], [9.624, 9.69, 3.813], [10.289, 1.834, 5.025], [9.986, 7.769, 10.031], [10.433, 6.746, 6.375], [5.532, 1.054, 1.176], [6.574, 5.459, 0.347], [7.922, 8.124, 4.595], [5.862, 2.485, 8.555], [2.851, 1.796, 8.359], [7.301, 8.88, 7.259], [2.373, 5.393, 0.155], [10.026, 1.518, 10.496], [2.732, 0.684, 1.845], [6.634, 2.643, 3.617], [0.886, 9.775, 0.227], [9.671, 4.525, 2.382], [7.993, 1.333, 8.21], [1.263, 0.446, 4.27], [1.126, 8.646, 5.107], [2.494, 7.022, 6.399], [2.883, 8.603, 8.505], [1.047, 10.321, 7.195], [5.167, 8.653, 8.223], [2.026, 1.738, 10.586], [9.908, 10.1, 8.576], [5.624, 7.122, 5.871], [1.391, 9.038, 2.457], [6.246, 9.671, 1.479]], "Ti": [[2.309, 9.144, 6.845], [5.398, 3.429, 7.055], [7.502, 8.881, 0.458], [6.454, 4.089, 9.891], [4.167, 5.671, 0.141], [4.13, 6.167, 5.74]]}}, "run_times": ["melt and quench on the learned potential PET-MAD-S 1.6 (with VASP's single points, to correct its pressure), 6 runs (97 to 102 atoms): 6,825 to 7,503 s each on 4 vCPUs (AMD EPYC).", "r²SCAN+rVV10 relaxation in VASP, 6 runs (97 to 102 atoms): 687 to 2,793 s each on 16 vCPUs (AMD EPYC, Intel Xeon).", "r²SCAN response to a field in VASP, 4 runs (97 to 102 atoms): 1,069 to 2,284 s each on 16 vCPUs (AMD EPYC, Intel Xeon).", "r²SCAN response to a field in VASP (again, by damped steps, as the Born charges had missed their sum rule), 2 runs (97 to 102 atoms): 1,536 to 2,725 s each on 16 vCPUs (AMD EPYC, Intel Xeon).", "r²SCAN+rVV10 force constants in VASP, 4 runs (97 to 102 atoms): 619 to 2,112 s each on 16 vCPUs (AMD EPYC).", "r²SCAN+rVV10 elastic constants in VASP, 6 runs (97 to 102 atoms): 1,884 to 2,644 s each on 16 vCPUs (AMD EPYC, Intel Xeon).", "HSE06 levels in VASP, 4 runs (97 to 102 atoms): 136 to 232 s each on 16 vCPUs (AMD EPYC).", "r²SCAN optical spectrum in VASP, 4 runs (97 to 102 atoms): 328 to 817 s each on 16 vCPUs (AMD EPYC)."]}